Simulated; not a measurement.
{"material": "amorphous SiO₂/largely crystalline HfO₂ with an oxide layer of 75% Sr and 25% Te", "family": "dipole layers between amorphous silica and largely crystalline hafnia", "design": {"dopant": "Te", "codopant": "Sr", "share": 75}, "added_cations_1e14_per_cm2": {"Sr": 5.44, "Te": 1.81}, "method": "Learned potentials made this structure. NEP89 quenched the two films, and PET-MAD relaxed them, and then, with every mass set to 25 u, melted the middle of the stack at 5000 K, held it at 3200 K for 4.5 ps, cooled it to 1400 K in 9 ps and then to 100 K, and relaxed it. r²SCAN at 500 eV (PAW, Γ point, dipole correction) then relaxed it for up to 12 steps, towards 0.12 eV/Å. Atoms tagged 0 stayed where the potentials put them, and those tagged 2 moved as one body. The undoped stacks' and crystalline oxides' values were calculated beforehand in the DFT code, with the same PAW files. A threshold shift is the vacuum step of a blank, which is the same stack with a layer of HfO₂, less this stack's.", "check_against_measurements": "This method missed its check: for six elements, differences between mean shifts were 0.32 V off, where 0.25 was allowed and predicting no change gives 0.44. That supports a large change's direction, and not its size. The other quantities are unchecked. Measured with Sr alone, in other stacks: the most negative of five caps of unknown dose (Kirsch et al., Applied Physics Letters, 2008), whose shifts were 0.25 to 0.6 V in size (Sivasubramani et al., VLSI Symposium 2007). No measured shift was compared for Te.", "limits": "There is no silicon channel, gate metal or fixed charge, and the layer was put at the interface by hand. The potentials have no explicit long-range electrostatics. PET-MAD's energies favour large dipoles more than r²SCAN's do, so it probably exaggerates differences between layers. The slab's free faces can set its gap. The melt's height is fixed by an assumed volume for each oxide, which the added thickness mostly repeats.", "note": "This is one small glass. Its step scatters from glass to glass by 0.6 to 1.2 V, depending on the layer, so only the mean of many is a prediction. A state's shares are as the DFT code divides it among the atoms, and another division would give other shares.", "zero_of_the_shifts": "The blank only adds HfO₂ to HfO₂, which should shift nothing, yet its vacuum step lies 0.26 ± 0.05 V from that of the stack with no layer, for an unknown cause. So the zero of these shifts is unsure by about that much, and those from the blank were mostly more negative than the measured ones.", "threshold_shift_of_all_cells_V": {"mean": -1.175, "standard_error": 0.09, "cells": 128, "mean_from_the_stack_with_no_layer": -0.911}, "r2SCAN": {"vacuum_step_hafnia_less_silica_eV": -2.551, "slab_gap_eV": 3.039, "highest_filled_state_shares": {"O": 0.94, "Si": 0.05, "Hf": 0.0, "Sr": 0.02, "Te": 0.0}, "lowest_empty_state_shares": {"O": 0.4, "Si": 0.0, "Hf": 0.6, "Sr": 0.0, "Te": 0.0}, "threshold_shift_V": 0.98, "largest_force_left_eV_per_angstrom": 0.097, "dopants": {"Sr": {"effective_coordination_number": 5.07, "oxygen_bond_angstrom": 2.511, "share_of_its_oxygens_on_Si": 0.64, "share_of_its_oxygens_on_Hf": 0.32}, "Te": {"effective_coordination_number": 2.93, "oxygen_bond_angstrom": 1.882, "share_of_its_oxygens_on_Si": 0.17, "share_of_its_oxygens_on_Hf": 0.33}}, "Si_O_Si_bridges": 44, "oxygens_on_one_Si": 9, "O_O_bonds": 0}, "structure_from_the_learned_potentials": {"cell_angstrom": [10.5, 10.5, 29.0], "elements": "O Si Si O O Si Si O O Si O O O O O O Si Si O O O O O Si O O O O O Si O O Si Si Si O O O O O Si O Si O O Si O Si O O O O O O Si Si Si O Si O Si O O O O O Si Si Si O O O O O O O Hf O O Hf Hf O Hf O Hf O O Hf O O O Hf O O Hf O Hf O O Hf O O O O Hf O O O Hf Hf O O O Hf O Hf O Hf O O O Hf O Hf O Hf O O O Hf O O Hf O O Hf O Hf O O O Hf O O Sr O O O Sr Sr O O Te O Sr Sr O O O Sr Te O", "tags": "011101101001001000001100111100000101100011010011010001100011010011011000122121121211212112122221111211222212211222212111211221121211122122112122111111111111111111", "positions_angstrom": [[3.617, 1.126, 7.336], [10.25, 0.12, 11.783], [7.737, 10.055, 15.377], [8.879, 9.705, 11.961], [2.63, 7.328, 5.51], [7.093, 6.191, 11.883], [3.6, 1.286, 11.365], [6.095, 4.151, 5.747], [7.334, 7.729, 12.62], [1.507, 3.139, 6.132], [9.418, 0.23, 5.964], [1.997, 8.428, 9.854], [2.141, 4.634, 5.893], [0.182, 6.115, 5.956], [6.097, 3.1, 10.144], [10.441, 2.784, 5.8], [6.279, 2.517, 5.937], [1.749, 6.162, 6.286], [7.219, 9.412, 6.815], [8.988, 1.961, 7.886], [5.268, 1.152, 11.476], [8.588, 8.913, 14.508], [2.459, 2.173, 5.236], [8.832, 9.543, 6.916], [6.824, 5.281, 13.172], [4.244, 8.441, 11.008], [8.398, 5.881, 11.0], [2.141, 7.496, 12.336], [9.32, 8.074, 6.52], [2.61, 7.685, 8.605], [4.846, 8.746, 6.276], [6.202, 2.205, 7.536], [6.778, 5.261, 6.737], [8.779, 8.458, 12.96], [9.443, 6.507, 6.892], [7.485, 0.899, 9.845], [10.012, 1.031, 10.4], [1.699, 2.822, 7.727], [9.465, 6.393, 8.523], [7.808, 2.2, 5.485], [0.743, 6.576, 12.33], [5.888, 6.476, 10.822], [3.26, 8.761, 6.053], [0.399, 6.285, 10.777], [5.09, 1.649, 5.22], [9.194, 1.832, 6.262], [3.034, 1.584, 9.868], [2.422, 8.856, 11.355], [9.324, 9.931, 8.415], [9.851, 4.047, 9.82], [3.969, 6.852, 8.919], [2.619, 8.9, 7.531], [6.53, 4.688, 8.237], [10.457, 1.086, 13.044], [6.727, 1.851, 10.939], [3.077, 2.262, 8.363], [6.088, 8.315, 7.183], [6.265, 6.781, 6.692], [9.654, 5.598, 9.931], [3.163, 10.324, 11.949], [3.602, 1.123, 5.706], [4.473, 2.799, 14.78], [8.343, 5.433, 6.392], [1.749, 6.509, 7.893], [6.888, 0.445, 14.379], [10.022, 7.466, 13.0], [5.746, 3.326, 8.614], [8.965, 0.871, 9.128], [5.056, 7.534, 9.923], [5.972, 8.356, 8.815], [3.092, 10.142, 5.203], [4.138, 3.494, 8.464], [1.259, 0.962, 17.99], [0.266, 7.915, 21.774], [0.314, 9.666, 23.728], [8.892, 1.351, 18.927], [1.68, 9.664, 22.254], [4.196, 6.173, 19.803], [3.792, 4.313, 18.102], [6.929, 2.658, 22.272], [0.266, 7.935, 19.683], [5.518, 0.912, 21.784], [7.752, 2.693, 17.905], [3.769, 0.989, 18.117], [9.521, 4.409, 23.364], [2.528, 9.494, 16.19], [8.373, 9.662, 23.794], [0.16, 4.572, 19.666], [8.516, 6.143, 16.579], [8.04, 4.408, 21.985], [6.515, 4.422, 18.016], [6.929, 6.159, 22.272], [3.116, 9.662, 23.788], [8.375, 6.162, 23.794], [1.68, 2.664, 22.251], [6.714, 9.808, 20.064], [5.383, 7.895, 19.647], [1.485, 7.878, 18.153], [6.484, 1.008, 17.992], [6.932, 9.66, 22.267], [1.493, 9.686, 20.076], [1.167, 2.669, 20.023], [5.559, 2.658, 23.744], [5.514, 4.407, 21.786], [1.679, 6.164, 22.253], [2.795, 7.915, 21.97], [8.479, 3.047, 16.137], [8.044, 7.91, 21.98], [9.519, 7.911, 23.364], [5.262, 4.363, 19.665], [6.653, 6.014, 20.174], [5.515, 7.903, 21.785], [8.374, 2.658, 23.797], [9.521, 0.911, 23.363], [5.56, 6.156, 23.744], [2.826, 9.617, 18.289], [0.264, 4.413, 21.772], [5.269, 0.968, 19.651], [8.989, 4.076, 18.78], [9.53, 6.38, 19.552], [0.316, 2.664, 23.729], [2.662, 2.66, 18.492], [6.564, 2.682, 20.083], [4.262, 4.412, 23.366], [5.558, 9.66, 23.735], [2.816, 6.18, 18.288], [1.525, 6.138, 20.095], [2.798, 0.912, 21.968], [8.811, 0.164, 16.449], [4.262, 7.911, 23.366], [3.975, 2.656, 20.008], [7.036, 7.835, 18.461], [0.097, 0.758, 19.592], [2.793, 4.416, 21.97], [0.315, 6.162, 23.73], [7.731, 9.855, 18.181], [0.268, 0.918, 21.772], [4.264, 0.911, 23.364], [9.55, 9.409, 19.124], [1.277, 4.469, 18.014], [8.046, 0.91, 21.977], [7.901, 5.939, 18.409], [3.117, 2.663, 23.78], [3.117, 6.165, 23.785], [6.712, 6.94, 15.215], [2.68, 6.335, 16.18], [1.641, 2.939, 15.035], [2.972, 2.436, 12.35], [0.505, 0.769, 15.436], [9.999, 3.247, 11.944], [4.214, 9.645, 19.812], [6.841, 9.172, 16.402], [2.669, 7.908, 15.091], [4.466, 7.986, 14.605], [5.441, 9.583, 12.903], [6.826, 2.882, 14.265], [0.918, 9.555, 11.652], [4.045, 7.915, 18.024], [0.761, 5.246, 13.252], [10.403, 4.798, 15.78], [3.046, 3.603, 13.961], [7.663, 2.314, 12.115]]}, "structure_after_r2SCAN": {"cell_angstrom": [10.5, 10.5, 29.0], "elements": "O Si Si O O Si Si O O Si O O O O O O Si Si O O O O O Si O O O O O Si O O Si Si Si O O O O O Si O Si O O Si O Si O O O O O O Si Si Si O Si O Si O O O O O Si Si Si O O O O O O O Hf O O Hf Hf O Hf O Hf O O Hf O O O Hf O O Hf O Hf O O Hf O O O O Hf O O O Hf Hf O O O Hf O Hf O Hf O O O Hf O Hf O Hf O O O Hf O O Hf O O Hf O Hf O O O Hf O O Sr O O O Sr Sr O O Te O Sr Sr O O O Sr Te O", "tags": "011101101001001000001100111100000101100011010011010001100011010011011000122121121211212112122221111211222212211222212111211221121211122122112122111111111111111111", "positions_angstrom": [[3.617, 1.126, 7.336], [10.388, 0.116, 11.714], [7.983, 10.092, 15.134], [9.045, 9.659, 11.819], [2.63, 7.328, 5.51], [7.18, 6.122, 11.778], [3.714, 1.29, 11.348], [6.095, 4.151, 5.747], [7.49, 7.683, 12.382], [1.507, 3.139, 6.132], [9.418, 0.23, 5.964], [2.042, 8.46, 9.86], [2.141, 4.634, 5.893], [0.182, 6.115, 5.956], [6.135, 3.14, 10.136], [10.441, 2.784, 5.8], [6.279, 2.517, 5.937], [1.749, 6.162, 6.286], [7.219, 9.412, 6.815], [8.988, 1.961, 7.886], [5.383, 1.217, 11.462], [8.662, 8.824, 14.305], [2.459, 2.173, 5.236], [8.832, 9.543, 6.916], [6.878, 5.304, 13.121], [4.318, 8.379, 11.002], [8.5, 5.696, 10.962], [2.264, 7.44, 12.258], [9.32, 8.074, 6.52], [2.61, 7.685, 8.605], [4.846, 8.746, 6.276], [6.202, 2.205, 7.536], [6.778, 5.261, 6.737], [8.928, 8.378, 12.771], [9.443, 6.507, 6.892], [7.557, 0.908, 9.862], [10.139, 1.011, 10.328], [1.699, 2.822, 7.727], [9.465, 6.393, 8.523], [7.808, 2.2, 5.485], [0.887, 6.508, 12.214], [5.968, 6.396, 10.723], [3.26, 8.761, 6.053], [0.505, 6.185, 10.682], [5.09, 1.649, 5.22], [9.194, 1.832, 6.262], [3.089, 1.584, 9.875], [2.573, 8.85, 11.337], [9.324, 9.931, 8.415], [9.98, 3.979, 9.662], [3.969, 6.852, 8.919], [2.619, 8.9, 7.531], [6.53, 4.688, 8.237], [10.533, 1.122, 12.951], [6.829, 1.921, 10.91], [3.077, 2.262, 8.363], [6.088, 8.315, 7.183], [6.265, 6.781, 6.692], [9.736, 5.51, 9.849], [3.349, 10.306, 11.916], [3.602, 1.123, 5.706], [4.719, 2.866, 14.685], [8.343, 5.433, 6.392], [1.749, 6.509, 7.893], [7.152, 0.508, 14.159], [10.15, 7.367, 12.878], [5.746, 3.326, 8.614], [9.02, 0.874, 9.115], [5.096, 7.479, 9.893], [5.972, 8.356, 8.815], [3.092, 10.142, 5.203], [4.138, 3.494, 8.464], [1.657, 1.069, 17.683], [0.668, 8.03, 21.462], [0.717, 9.781, 23.417], [9.298, 1.414, 18.626], [2.082, 9.78, 21.942], [4.602, 6.281, 19.496], [4.201, 4.432, 17.775], [7.331, 2.773, 21.961], [0.693, 8.051, 19.365], [5.92, 1.028, 21.472], [8.145, 2.798, 17.683], [4.173, 1.091, 17.808], [9.923, 4.524, 23.053], [2.941, 9.627, 15.907], [8.775, 9.777, 23.482], [0.587, 4.687, 19.36], [8.826, 6.234, 16.3], [8.443, 4.523, 21.674], [6.906, 4.533, 17.723], [7.331, 6.274, 21.96], [3.518, 9.778, 23.476], [8.777, 6.277, 23.482], [2.082, 2.779, 21.939], [7.118, 9.919, 19.776], [5.794, 8.0, 19.338], [1.9, 7.989, 17.826], [6.88, 1.134, 17.716], [7.334, 9.775, 21.956], [1.911, 9.796, 19.77], [1.59, 2.778, 19.702], [5.961, 2.773, 23.433], [5.916, 4.523, 21.474], [2.081, 6.28, 21.942], [3.197, 8.03, 21.658], [8.87, 3.094, 15.916], [8.446, 8.025, 21.669], [9.921, 8.026, 23.052], [5.65, 4.476, 19.354], [7.053, 6.119, 19.88], [5.917, 8.019, 21.474], [8.776, 2.773, 23.486], [9.923, 1.026, 23.051], [5.962, 6.272, 23.433], [3.252, 9.722, 17.971], [0.666, 4.528, 21.461], [5.656, 1.079, 19.343], [9.393, 4.176, 18.538], [9.973, 6.493, 19.214], [0.718, 2.779, 23.418], [3.064, 2.77, 18.13], [6.974, 2.801, 19.788], [4.664, 4.527, 23.054], [5.961, 9.776, 23.423], [3.223, 6.283, 17.975], [1.946, 6.259, 19.794], [3.2, 1.027, 21.656], [9.161, 0.142, 16.137], [4.665, 8.026, 23.054], [4.374, 2.774, 19.666], [7.474, 7.931, 18.206], [0.519, 0.862, 19.282], [3.196, 4.532, 21.658], [0.717, 6.277, 23.419], [8.133, 9.961, 17.906], [0.671, 1.033, 21.46], [4.666, 1.026, 23.053], [9.976, 9.508, 18.81], [1.68, 4.602, 17.712], [8.448, 1.026, 21.666], [8.312, 6.034, 18.14], [3.519, 2.778, 23.469], [3.519, 6.28, 23.474], [6.854, 6.998, 15.096], [3.103, 6.429, 15.885], [1.97, 3.035, 14.999], [3.082, 2.407, 12.368], [0.85, 0.835, 15.2], [10.173, 3.245, 11.809], [4.63, 9.751, 19.504], [7.071, 9.31, 16.226], [2.938, 8.017, 14.844], [4.695, 8.09, 14.294], [5.742, 9.612, 12.672], [7.065, 2.946, 14.181], [1.095, 9.582, 11.738], [4.47, 8.013, 17.715], [0.966, 5.184, 13.138], [10.681, 4.841, 15.53], [3.316, 3.673, 13.853], [7.814, 2.43, 12.022]]}, "run_times": ["melt and quench of 2 cells with the learned potential PET-MAD, 64 runs (162 atoms): 2,706 to 5,179 s each on 4 vCPUs (AMD EPYC, Intel Xeon).", "r²SCAN relaxation, 128 runs (162 atoms): 121 to 1,333 s each on 16 vCPUs (AMD EPYC, Intel Xeon).", "HSE06 single point, 4 runs (162 atoms): 609 to 1,243 s each on 16 vCPUs (AMD EPYC, Intel Xeon)."]}